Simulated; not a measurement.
{"formula": "FeHf4S8", "space_group": "C2/m", "property": "orbital make-up of the electronic states", "method": {"name": "r²SCAN, with Löwdin's projections of the states", "program": "our DFT code", "known_error": "In our tests on 61 crystals, our DFT code and VASP agreed within 0.05 eV on a centre and 1 point on a share nine times in ten, but another choice of orbitals often changes a share by 10 to 60% of itself, and typically moves a centre by 0.1 eV, or by 0.3 for an early metal's d and 0.7 for a metal's p."}, "notes": ["Our DFT code projects the states on free atoms' orbitals, made orthogonal by Löwdin's method, and our own script averages over energy, so counts and shares are approximate.", "A shell's centre is the mean energy of the middle 80% of its filled states, over all its element's atoms, and its marks are the means around their 10% and 90% points. Its count includes its share of the bonds, so a formally empty shell has one too.", "Energies are from the Fermi level, and states are counted down to −12 eV, or −17 for Hf 5d and S 3p. A shell may have gaps between its marks, so its centre is a mean and needn't be a level. Weight in a distant band can pull a mark far out, and the centre too.", "Densities of states are of both spins, and are converged to about 5%, except beside narrow peaks and in dips. Those at the Fermi level are averaged over about 0.1 eV, so beside a steep edge they take in its tail.", "The rest of the states lies in shells that aren't named, such as most elements' outer s, or in no orbital, as between the atoms. Most metals' empty p shells aren't projected on, so their neighbours' counts and shares take in part of that weight.", "These states are calculated without spin–orbit coupling, which would split Hf 5d.", "The remaining notes are on the crystal's structure and ground state.", "Without a U, r²SCAN can turn an insulating sulfide or selenide with moments into a metal, as r²SCAN did GaV₄S₈ in our tests, though most such metals had no gap in HSE06 either.", "r²SCAN can give a metal moments that are too large, or that the real one lacks, and can choose the wrong order.", "r²SCAN puts the magnetic metals Cr, Fe and Co too low in energy beside many of their compounds, so this crystal's energy above the hull may be too high."], "values": {"filled_shells": {"Fe 3d": {"electrons_per_atom": 6.6, "centre_eV": -2.86, "lower_mark_eV": -5.3, "upper_mark_eV": -0.6}, "Hf 5d": {"electrons_per_atom": 2.7, "centre_eV": null, "lower_mark_eV": null, "upper_mark_eV": -1.5}, "S 3p": {"electrons_per_atom": 4.6, "centre_eV": -4.38, "lower_mark_eV": -6.2, "upper_mark_eV": -2.6}}, "states_at_the_fermi_level_per_eV_per_atom": 0.31, "mean_states_per_eV_per_atom_in_ranges_from_the_fermi_level": {"−1.5 to 0 eV": 0.15, "−0.3 to 0 eV": 0.21, "0 to 0.3 eV": 0.38, "0 to 1.5 eV": 0.53}, "shares_at_the_fermi_level_percent": {"Hf 5d": 62, "S 3p": 16, "Fe 3d": 14, "the rest": 8}, "states_at_the_fermi_level_per_eV_per_atom_of_its_element": {"Fe 3d": 0.56, "Hf 5d": 0.62, "S 3p": 0.082}}, "structure": {"cell": {"a": 11.751, "b": 7.212, "c": 8.59, "beta": 133.45}, "sites": [["Fe", "2a", 0, 0, 0], ["Hf", "4h", 0, 0.2444, 0.5], ["Hf", "4i", 0.2528, 0, 0.9962], ["S", "4i", 0.2092, 0, 0.6647], ["S", "4i", 0.2919, 0, 0.3289], ["S", "8j", 0.039, 0.246, 0.8329]], "relaxed_in": "r²SCAN", "starting_structure": "a calculated one from the Materials Project"}, "ground_state": {"method": "r²SCAN", "program": "our DFT code", "energy_above_hull_meV_per_atom": 58, "magnetic_order": "antiferromagnetic"}, "notes_on_the_results": {"notes": ["Part of Hf 5d lies far down, among the s bands, which pull its lower mark down to −12.7 eV, and can pull its centre too, which comes out at −5.18 eV, so neither is given as a value.", "Within 1.5 eV of the Fermi level the density of states, per eV and atom and averaged over about 0.1 eV, is highest (0.66) at +1.10 eV. Unaveraged, it is under 0.002, as in a gap or a very light band, from about −1.43 to −1.18 eV."]}, "run_times": {"this_property": ["Our DFT code, r²SCAN single point with density of states (26 atoms, 120 k-points, 600-point k-mesh for the density of states, spin-polarised): 12 min on 16 vCPUs (AMD EPYC)."]}}